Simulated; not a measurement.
{"conductor": "ScAl (CsCl type)", "space_group": "Pm-3m (221)", "shape": "a free-standing (111) film with both faces ending in Al", "atoms_in_the_bare_cut's_repeat": "Al6Sc5", "nominal_thickness_nm_at_r²SCAN's_lattice": 1.07, "series": ["The (111) films of ScAl (CsCl type) with both faces ending in Al", "Conductors' bare films of about 1.15 nm in thickness"], "about": "The ballistic conductance counts the channels that are open along the current, with the atoms at rest. It's the most that this perfect periodic structure could pass, with ideal contacts, and isn't a resistivity: a real line conducts far less once it's longer than a mean free path, and roughness can scatter its surface's states most.", "method": "Plane-wave PAW DFT in VASP, in r²SCAN, PBEsol and RPBE, at 450 eV, with the datasets Al and Sc_sv, about 15 Å of vacuum and no dipole correction. The structure is r²SCAN's, and in PBEsol and RPBE it's scaled evenly to that method's own bulk volume, without being relaxed again. The self-consistent run, which gives the work function, has a Gaussian smearing of 0.06 eV, and k-points that span 60 Å or more. In its fixed potential we took the bands and their slopes at 440 k-points in r²SCAN, on a mesh that is 3 times as fine near the Fermi level. Our own script then continued each level linearly across its cell of that mesh, found the chemical potential at 300 K, and averaged the number of open channels over the electrons' energies. The bulk's values are calculated likewise, along the same direction. The nominal thickness is that of a layer that holds the conductor's atoms at the bulk's mean volume for an atom. The excess energy is at 0 K, over as much of the bulk crystal as its atoms make, with the rest as Al metal. That is a lower bound, as the conductor may form a richer compound before it can stand beside that element. 1 fΩ m² is 10⁻¹⁵ Ω m², and one quantum is 77.5 µS.", "structure_found_by": "It's a flat cut through the crystal. It keeps r²SCAN's bulk lattice along its plane, in the shortest repeat. PBEsol relaxed all its atoms, both as cut and from a shaken start with no symmetry. The shaken one ended no lower, to within 5 meV, so r²SCAN then relaxed the other. Longer repeats and other packings weren't searched, so it needn't be the lowest form, and a real film might reconstruct or break up. r²SCAN's relaxation has 0.1 eV of smearing, and k-points that span 40 Å or more. With those it also tried a start with parallel moments and one with mixed signs. No moment of 0.1 μB stayed that lowers the cell by 3 meV, so the final runs start with no spin.", "tests": "Our sums gave free electrons' exact conductance within 1% in one, two and three dimensions, but they can miscount at a node or a small gap, usually upwards, unless the mesh there is very fine. Several metals' bulk conductances are within about 1% of those that a second code, our DFT code, gave by another method, and CoSi's and CuAl2's within 3%. A finer mesh moved most tested bulks' by at most about 1%. In seven films, of Cu, Ru, Mo, NiAl, MoP, CoSi and NbAs, a cutoff of 600 eV, 5 Å more vacuum, denser k-points or a finer mesh for the bands moved r²SCAN's conductance by at most 1.1%, its excess energy by 0.4% and its work function by 0.03 eV (0.7%). ", "lab_check": "The conductance hasn't been checked against measurements. The work functions missed our check, on 24 clean faces of ten elements, in films of 1.5 nm or more, against Derry, Kern and Worth's recommended values (as arXiv:1902.07811 quotes them). On average r²SCAN's were 0.28 eV (5.9%) off, PBEsol's 0.20 eV (4.2%) and RPBE's 0.41 eV (8.7%), mostly too low, where our mark was 5%. Their changes between faces were 38 to 43% off, against a mark of 35%, though about 89% had the right sign.", "results": {"r²SCAN": {"ballistic_conductance_along": {"[10-1]": {"in_quanta_of_2e2_over_h_per_nm_of_width": 4.85, "per_area_of_the_cross_section_per_fOhm_m2": 0.351, "the_bulk's_per_fOhm_m2": 0.387, "over_the_bulk's": 0.907, "quanta_with_the_chemical_potential_shifted_by_eV": {"-0.2": 3.59, "-0.1": 3.64, "+0.1": 4.17, "+0.2": 1.65}, "conductivity_over_the_bulk's_if_all_states_had_one_lifetime": 0.515}, "[1-21]": {"in_quanta_of_2e2_over_h_per_nm_of_width": 4.76, "per_area_of_the_cross_section_per_fOhm_m2": 0.344, "the_bulk's_per_fOhm_m2": 0.382, "over_the_bulk's": 0.9, "quanta_with_the_chemical_potential_shifted_by_eV": {"-0.2": 3.45, "-0.1": 3.52, "+0.1": 4.12, "+0.2": 1.64}, "conductivity_over_the_bulk's_if_all_states_had_one_lifetime": 0.515}}, "density_of_states_at_the_chemical_potential_per_eV_and_atom_of_the_conductor": 0.558, "the_bulk's_density_of_states": 0.358, "work_function_eV": 4.63, "excess_energy_eV_per_atom": 0.353, "excess_energy_per_nominal_surface_J_m2": 1.58}, "PBEsol": {"lengths_scaled_by": 0.992, "ballistic_conductance_along": {"[10-1]": {"in_quanta_of_2e2_over_h_per_nm_of_width": 4.85, "per_area_of_the_cross_section_per_fOhm_m2": 0.353, "the_bulk's_per_fOhm_m2": 0.381, "over_the_bulk's": 0.926, "quanta_with_the_chemical_potential_shifted_by_eV": {"-0.2": 3.84, "-0.1": 3.81, "+0.1": 3.9, "+0.2": 1.81}, "conductivity_over_the_bulk's_if_all_states_had_one_lifetime": 0.55}, "[1-21]": {"in_quanta_of_2e2_over_h_per_nm_of_width": 4.76, "per_area_of_the_cross_section_per_fOhm_m2": 0.347, "the_bulk's_per_fOhm_m2": 0.377, "over_the_bulk's": 0.921, "quanta_with_the_chemical_potential_shifted_by_eV": {"-0.2": 3.78, "-0.1": 3.76, "+0.1": 3.86, "+0.2": 1.82}, "conductivity_over_the_bulk's_if_all_states_had_one_lifetime": 0.55}}, "density_of_states_at_the_chemical_potential_per_eV_and_atom_of_the_conductor": 0.578, "the_bulk's_density_of_states": 0.38, "work_function_eV": 4.57, "excess_energy_eV_per_atom": 0.362, "excess_energy_per_nominal_surface_J_m2": 1.64}, "RPBE": {"lengths_scaled_by": 1.011, "ballistic_conductance_along": {"[10-1]": {"in_quanta_of_2e2_over_h_per_nm_of_width": 4.87, "per_area_of_the_cross_section_per_fOhm_m2": 0.349, "the_bulk's_per_fOhm_m2": 0.388, "over_the_bulk's": 0.899, "quanta_with_the_chemical_potential_shifted_by_eV": {"-0.2": 3.64, "-0.1": 3.87, "+0.1": 3.73, "+0.2": 1.91}, "conductivity_over_the_bulk's_if_all_states_had_one_lifetime": 0.522}, "[1-21]": {"in_quanta_of_2e2_over_h_per_nm_of_width": 4.79, "per_area_of_the_cross_section_per_fOhm_m2": 0.343, "the_bulk's_per_fOhm_m2": 0.384, "over_the_bulk's": 0.893, "quanta_with_the_chemical_potential_shifted_by_eV": {"-0.2": 3.52, "-0.1": 3.75, "+0.1": 3.69, "+0.2": 1.89}, "conductivity_over_the_bulk's_if_all_states_had_one_lifetime": 0.522}}, "density_of_states_at_the_chemical_potential_per_eV_and_atom_of_the_conductor": 0.614, "the_bulk's_density_of_states": 0.407, "work_function_eV": 4.42, "excess_energy_eV_per_atom": 0.306, "excess_energy_per_nominal_surface_J_m2": 1.34}}, "agreement_on_the_conductance_per_area": {"[10-1]": {"range_across_methods_as_percent_of_their_mean": 1, "it_is": "below the bulk's in every method"}, "[1-21]": {"range_across_methods_as_percent_of_their_mean": 1, "it_is": "below the bulk's in every method"}}, "inside_the_film": {"about": "In r²SCAN. The shares of the conductance along [10-1] weigh each state by its projections on the atoms' spheres, which favour d orbitals.", "layers": 11, "spacings_of_the_top_layers_in_the_bulk_and_here_A": [[0.974, 0.784], [0.974, 0.898], [0.974, 1.109]], "percent_of_the_conductance_by_layer_from_the_top": [["Al", 4.0], ["Sc", 19.1], ["Al", 1.5], ["Sc", 15.4], ["Al", 2.0], ["Sc", 16.3], ["Al", 2.0], ["Sc", 15.4], ["Al", 1.5], ["Sc", 19.1], ["Al", 4.0]]}, "structure_in_r²SCAN": {"repeat_A": [[4.7708, 0.0, 0.0], [2.3854, 4.1317, 0.0]], "currents'_directions": {"[10-1]": [1.0, 0.0, 0.0], "[1-21]": [0.0, -1.0, 0.0]}, "atoms_A": [["Al", 4.771, 2.754, 7.627], ["Sc", 0.0, 0.0, 8.411], ["Al", 2.385, 1.377, 9.309], ["Sc", 4.771, 2.754, 10.418], ["Al", 0.0, 0.0, 11.375], ["Sc", 2.385, 1.377, 12.35], ["Al", 4.771, 2.754, 13.325], ["Sc", 0.0, 0.0, 14.282], ["Al", 2.385, 1.377, 15.391], ["Sc", 4.771, 2.754, 16.289], ["Al", 0.0, 0.0, 17.073]]}, "run_times": ["r²SCAN relaxation of a bulk crystal, in VASP, 4 runs (1 to 2 atoms): 12 to 28 s each on 16 vCPUs (AMD EPYC, Intel Xeon).", "r²SCAN bands of a bulk crystal, in VASP (2 atoms): 175 s on 16 vCPUs (Intel Xeon).", "PBEsol relaxation of a bulk crystal, in VASP, 4 runs (1 to 2 atoms): 6 to 12 s each on 16 vCPUs (AMD EPYC, Intel Xeon).", "PBEsol bands of a bulk crystal, in VASP (2 atoms): 83 s on 16 vCPUs (AMD EPYC).", "RPBE relaxation of a bulk crystal, in VASP, 4 runs (1 to 2 atoms): 6 to 14 s each on 16 vCPUs (AMD EPYC, Intel Xeon).", "RPBE bands of a bulk crystal, in VASP (2 atoms): 83 s on 16 vCPUs (Intel Xeon).", "PBEsol relaxation of a film, in VASP, 2 runs (11 atoms): 165 to 404 s each on 16 vCPUs (AMD EPYC).", "r²SCAN relaxation of a film, in VASP (11 atoms): 397 s on 16 vCPUs (Intel Xeon).", "r²SCAN single point of a film, in VASP, 2 runs (11 atoms): 543 to 1,040 s each on 16 vCPUs (Intel Xeon).", "r²SCAN bands of a film, in VASP (11 atoms): 3,903 s on 16 vCPUs (Intel Xeon).", "r²SCAN single point of a bulk crystal, in VASP, 2 runs (1 to 2 atoms): 20 to 54 s each on 16 vCPUs (AMD EPYC).", "PBEsol bands of a film, in VASP (11 atoms): 4,434 s on 16 vCPUs (AMD EPYC).", "PBEsol single point of a bulk crystal, in VASP, 2 runs (1 to 2 atoms): 5 to 31 s each on 16 vCPUs (AMD EPYC).", "RPBE bands of a film, in VASP (11 atoms): 1,836 s on 16 vCPUs (AMD EPYC).", "RPBE single point of a bulk crystal, in VASP, 2 runs (1 to 2 atoms): 18 to 37 s each on 16 vCPUs (AMD EPYC, Intel Xeon)."]}